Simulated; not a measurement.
{"formula": "Ag6In5Ga", "space_group": "Immm", "property": "relaxed structure and formation energy", "method": {"name": "r²SCAN", "program": "dft", "known_error": "On alloys and other crystals with few anions or none in our tests, it missed measured formation enthalpies by 0.05 eV per atom and volumes by 1.5% on average. Its competing phases and elements may have used any of our builds. Put on one zero, their energies agreed within 0.13 meV per atom in nine of ten, but about one magnetic run in fifty ended in another state."}, "notes": ["A learned potential took the relaxation's first steps, and DFT finished it. No distortion of lower symmetry was looked for, except any that an order of spins or orbitals brings, so the crystal may be unstable against one.", "The hull is built from a list of measured and predicted phases of these elements, in the same method. Most of those were relaxed by a learned potential and then loosely by DFT, which in a few left the potential's cell as it was.", "In our tests the cohesive energies of 22 transition metals missed by 0.4 eV per atom on average, and a compound carries its elements' errors in proportion.", "The states at the Fermi level are averaged over about 0.1 eV.", "A label such as Ag1 counts that element's sites, in the structure's order.", "The formation energy is relative to fcc Ag, tetragonal In and α-Ga.", "Our list of phases has no other structure of this formula, so none was compared."], "structure": {"cell": {"a": 4.298, "b": 8.619, "c": 12.885}, "sites": [["Ag", "4g", 0, 0.2468, 0], ["Ag", "8l", 0, 0.25, 0.3353], ["In", "2b", 0, 0.5, 0.5], ["In", "4i", 0, 0, 0.1714], ["In", "4j", 0.5, 0, 0.3431], ["Ga", "2c", 0.5, 0.5, 0]], "relaxed_in": "r²SCAN", "before_relaxation": {"source": "a calculated one from the Alexandria database", "space_group": "Immm", "cell": {"a": 4.387, "b": 8.602, "c": 13.088}, "sites": [["Ag", "4g", 0, 0.2472, 0], ["Ag", "8l", 0, 0.2499, 0.3356], ["In", "2b", 0, 0.5, 0.5], ["In", "4i", 0, 0, 0.171], ["In", "4j", 0.5, 0, 0.3422], ["Ga", "2c", 0.5, 0.5, 0]]}}, "values": {"formation_energy_eV_per_atom": 0.026, "energy_above_hull_meV_per_atom": 81, "cohesive_energy_eV_per_atom": 2.64, "band_gap_eV": 0.0, "states_at_fermi_level_per_eV_per_atom": 0.29, "unenhanced_sommerfeld_coefficient_mJ_per_K2_per_mol_of_atoms": 0.68, "density_g_per_cm3": 8.98, "volume_Å3_per_atom": 19.89, "magnetic_order": "none", "dimensions_of_bonding": 3, "is_polar": false, "nearest_neighbours_Å": {"In–Ga": 2.95, "Ag–In": 2.98}, "neighbours": {"Ag1": "6 In (2 at 2.98, 2 at 3.02 and 2 at 3.07 Å), 4 Ag at 3.02 Å and 2 Ga at 3.06 Å [cuboctahedron]", "Ag2": "7 In (2 at 3.02, 4 at 3.04 and 1 at 3.15 Å), 4 Ag (2 at 3.02 and 2 at 3.07 Å) and 1 Ga at 3.02 Å [cuboctahedron]", "In1": "8 Ag at 3.02 Å and 4 In at 3.08 Å [cuboctahedron]", "In2": "8 Ag (2 at 3.02, 4 at 3.04 and 2 at 3.07 Å) and 4 In at 3.08 Å [cuboctahedron]", "In3": "2 Ga at 2.95 Å, 8 Ag (2 at 2.98, 4 at 3.04 and 2 at 3.15 Å) and 2 In at 3.08 Å [cuboctahedron]", "Ga": "4 In at 2.95 Å and 8 Ag (4 at 3.02 and 4 at 3.06 Å) [cuboctahedron]"}, "lowest_mixture_of_other_formulas": [{"formula": "Ag3In", "space_group": "Pmmn", "share_of_atoms": 0.467, "formation_energy_eV_per_atom": -0.054, "structure_is_by_analogy": true}, {"formula": "AgIn2", "space_group": "Fm-3m", "share_of_atoms": 0.45, "formation_energy_eV_per_atom": -0.066, "structure_is_by_analogy": true}, {"formula": "Ga", "share_of_atoms": 0.083}], "energy_above_that_mixture_meV_per_atom": 81}, "notes_on_the_results": {"notes": ["The AgIn₂ in the mixture lies 19 meV per atom below a measured form, which is in space group I4/mcm (COD 1509415).", "No lower state came from starting with parallel spins."]}, "run_times": {"relaxation_and_ground_state": ["The learned potential PET-MAD, first guess at the structure, which DFT may not use (12 atoms): 14 s on 4 vCPUs (AMD EPYC).", "r²SCAN single point, 4 runs (12 atoms): from 15 s (135 k-points, light settings) to 31 s (135 k-points, spin-polarised, light settings) on 4 vCPUs (Intel Xeon), summing to 94 s.", "r²SCAN single point (12 atoms, 400 k-points): 10 s on 16 vCPUs (Intel Xeon).", "r²SCAN relaxation, 2 runs (12 atoms, 5 steps): 6 s (144 k-points) and 16 s (400 k-points) on 16 vCPUs.", "r²SCAN single point with band energies (12 atoms, 189 k-points, bands at 161 k-points): 9 s on 16 vCPUs (AMD EPYC).", "Together these used 18 vCPU-minutes."]}}